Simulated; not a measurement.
{"formula": "VN", "space_group": "I4_1md", "property": "Pockels effect", "method": {"name": "r²SCAN perturbation theory for χ⁽²⁾, the Raman tensors, the Born charges and the vibrations at Γ, in a clamped cell at 0 K and at low optical frequency", "program": "The DFT code, with our own scripts for combining those by Veithen, Gonze and Ghosez's formula", "known_error": "The error of these figures isn't known, since our tests against measurement counted no such run."}, "caution": "The crystal's structure or ground state is in some doubt; see the notes after the results.", "structure": {"cell": {"a": 2.672, "c": 9.495}, "sites": [["V", "4a", 0, 0, 0], ["N", "4a", 0, 0, 0.4177]], "relaxed_in": "r²SCAN", "starting_structure": "a guess, made by putting other elements into a known structure and scaling its cell"}, "values": {"largest_r_pm_per_V": null, "largest_n3r_pm_per_V": null, "largest_n3r_over_the_permittivity_along_the_field_pm_per_V": null}, "ground_state": {"method": "r²SCAN", "program": "dft", "energy_above_hull_meV_per_atom": 26, "magnetic_order": "none"}, "notes_on_the_results": {"notes": ["This run failed a check, so its figures are only in these notes, as calculated, and aren't given as values. In r²SCAN the gap is only 0.10 eV, under our limit of 0.3 eV, below which a response of third order may be far off. In r²SCAN the least direct gap is only 0.19 eV, under our limit of 0.7 eV, below which a response of third order depends strongly on the gap, and may not be converged. In r²SCAN the gap is only 0.10 eV, just under our limit of 0.1 eV, below which the response to a field may not be converged.", "The electrons' response keeps r²SCAN's own gap, which is about 0.2 eV on its k-mesh, though a mesh can miss the band edges. The cell is clamped, as above its acoustic resonances, so the part that a piezoelectric strain adds is left out.", "r in pm/V, with its electrons' and its ions' parts in brackets, and x, y and z along a, b and c: r₅₁ = −4.24 (−4.12, −0.12), r₁₃ = −2.69 (−2.74, +0.05), r₃₃ = −2.34 (−2.27, −0.07), and symmetry gives the rest.", "The largest coefficient for any polarisation of the light and direction of the field is 4.93 pm/V, for light polarised at θ = 46° from z, at any φ, and a field at θ = 59° and at the light's φ. The clamped permittivity along that field is 46.2.", "Of that coefficient, taken as positive, the electrons give +4.82 pm/V and the ions +0.11. The ions' largest parts come from the vibrations at 555 cm⁻¹ (+0.09 pm/V, with its kinetic energy 87% on N and 13% on V), 577 cm⁻¹ (+0.04 pm/V, with 82% on N and 18% on V) and 297 cm⁻¹ (−0.02 pm/V, with 91% on V).", "The electrons' refractive index n at low frequency is 6.712 for light polarised across c and 5.474 along it. A field E changes the refractive index n by −n³rE/2.", "The product n³r reaches 1143 pm/V, for light polarised at θ = 57° from z, at any φ, and a field at θ = 56° and at the light's φ. There n is 6.270 and r is 4.64 pm/V, of which the electrons give +4.55 pm/V and the ions +0.08. The ions' largest parts come from the vibrations at 555 cm⁻¹ (+0.08 pm/V, with its kinetic energy 87% on N and 13% on V) and 577 cm⁻¹ (+0.04 pm/V, with 82% on N and 18% on V).", "The ratio of n³r to the clamped permittivity along the field reaches 29.4 pm/V, for light polarised at θ = 65° from z, at any φ, and a field at θ = 25° and at the light's φ. There n is 6.425, the clamped permittivity is 34.0, and r is 3.76 pm/V, of which the electrons give +3.75 pm/V and the ions +0.02. The ions' largest parts come from the vibrations at 555 cm⁻¹ (+0.03 pm/V, with its kinetic energy 87% on N and 13% on V) and 608 cm⁻¹ (−0.02 pm/V, with 78% on N and 22% on V).", "The remaining notes are on the crystal's structure and ground state.", "The crystal lies 26 meV per atom above another structure of this formula, one from the Materials Project in space group P-6m2.", "In r²SCAN, a gap as narrow as this crystal's is often half the real one, or less."]}, "run_times": {"this_property": ["r²SCAN DFPT Raman tensors and χ⁽²⁾ with their ground state (4 atoms, 243 k-points, 1,944-point k-mesh for the density and further k-points of its own for the field's response): 1.8 min on 16 vCPUs (Intel Xeon).", "r²SCAN DFPT Γ-point phonons, permittivity and Born charges with their ground state (4 atoms, 1,125 k-points, further k-points of its own for the field's response): 20 s on 16 vCPUs (AMD EPYC).", "Together these used 33 vCPU-minutes."]}}